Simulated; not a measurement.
{"material": "amorphous Sc₀.₈Ti₀.₂O₁.₆ on monolayer MoTe₂", "family": "amorphous insulators on monolayer channels", "design": {"channel": "MoTe2", "host": "Sc", "guest": "Ti", "share": 0.2, "nitrogen": 0}, "what": "one periodic stack of amorphous Sc₀.₈Ti₀.₂O₁.₆ and monolayer MoTe₂, with two interfaces", "formula": "Mo12Sc44Ti11H8O92Te24", "method": "A stack is periodic, with one perfect trigonal prismatic sheet of 12 formula units between the two faces of a film of the insulator. The film was melted and quenched alone by the learned potential PET-MAD, with every mass set to 25 u, and four hydrogens on each face, which extra anions balance (two H₂O in an oxide). Restraints kept it within 21 Å, the anions apart, and each hydrogen on an anion near its face. That potential, with D3's dispersion, laid the sheet on the film and set the stack's height. Then r²SCAN+rVV10 relaxed its atoms for up to about eight steps at Γ, and r²SCAN at one other k-point lined up the sheet and the film's middle by the potentials at their atoms. The insulator's edges are medians over 6 cells of the glass alone, which PET-MAD quenched and r²SCAN relaxed. They are from PBE0 with 1/ε∞ of exact exchange, in one snapshot of PET-MAD's zero-point and 300 K vibrations. The sheet is cut from the 2H crystal, as r²SCAN+rVV10 relaxes that. Its edges are the free sheet's in HSE06, each moved as spin–orbit coupling moves r²SCAN's. The code is our DFT code, but for the crystal, the spin–orbit shifts and the glass's ε∞, which are VASP's.", "check_against_measurements": {"summary": "This method failed its check, against 20 barriers for holes by photoemission on MoS₂ and WS₂ of one or more layers. A change of insulator was 1.31 eV off (root mean square), where 0.5 was allowed and predicting no change gives 1.28. The values were 1.0 eV off, and the worst, one each of TiO₂ and ZnO, 2.5 eV. Three changes of channel on silica were 0.95 eV off, against 0.57. Six conduction edges by internal photoemission were from 0.4 eV too low to 1.4 eV too high. These figures are from before hydrogen was tethered to the anions in the melt. The channel's gap, which the barrier for electrons subtracts, is unchecked, as are the density, the permittivity and the bonds.", "properties": {}}, "caveats": ["The barriers rest on the dipoles of the film's faces, which the potential and the assumed amount of hydrogen set, and the standard errors leave that out. The potential feels no long-range field, and nothing keeps a film unpolarised. So a stack's barriers are for the film's middle, between faces whose own can differ by 2 eV. An insulator that is grown on a sheet may meet it quite differently, and its screening of the sheet's gap isn't included.", "A stack has a gap if r²SCAN gives it over 0.3 eV at its one k-point. The others are averaged in, and the mean is unsound if they are the majority.", "By our own rule, a cell is partly crystallised if its cations' strongest Bragg peak is over half a perfect crystal's. Glassy ones have 0.15 to 0.4 of it, and some lie between.", "The hybrid's gaps of these glasses can miss those of real films by about 2 eV either way. Silica's is 9.9 eV against a measured 8.9 (Afanas'ev and Stesmans, 2000).", "The quick quench leaves defects in some films, such as molecules of water, or silicon with under four anions."], "this_stack": {"electron_barrier_ev": 2.096, "hole_barrier_ev": 2.067, "r2scan_gap_at_one_k_point_ev": 1.52}, "mean_of_all_stacks": {"electron_barrier_ev": 1.761, "hole_barrier_ev": 2.401, "percent_with_a_gap": 100.0}, "partly_crystallised": false, "strongest_bragg_peak_of_the_cations": 0.223, "closest_pair_across_without_hydrogen": {"atoms": "Te–Sc", "angstrom": 3.2}, "hydrogens_on_no_anion": 0, "quench_ps": 14.1, "structure_from_learned_potential": {"lattice_angstrom": [[12.271, 0.0, 0.0], [-6.135, 10.627, 0.0], [0.0, 0.0, 25.199]], "sites_fractional": [["Mo", 0.1529, 0.6677, 0.0699], ["Te", 0.8195, 0.3354, 0.9986], ["Te", 0.8178, 0.3334, 0.1405], ["Mo", 0.319, 0.001, 0.0705], ["Te", 0.9849, 0.6678, 0.9995], ["Te", 0.9865, 0.6683, 0.1413], ["Mo", 0.1537, 0.1687, 0.0706], ["Te", 0.82, 0.834, 0.9986], ["Te", 0.8191, 0.8358, 0.1417], ["Mo", 0.3201, 0.5015, 0.0701], ["Te", 0.987, 0.1683, 0.9988], ["Te", 0.9836, 0.167, 0.1399], ["Mo", 0.4857, 0.8339, 0.0693], ["Te", 0.1536, 0.5011, 0.9985], ["Te", 0.1532, 0.5018, 0.1408], ["Mo", 0.4858, 0.335, 0.0705], ["Te", 0.1528, 0.0018, 0.9996], ["Te", 0.1531, 0.0018, 0.142], ["Mo", 0.6536, 0.6686, 0.0703], ["Te", 0.3194, 0.3342, 0.9991], ["Te", 0.3199, 0.3357, 0.142], ["Mo", 0.8182, 0.0003, 0.0691], ["Te", 0.4866, 0.6669, 0.9985], ["Te", 0.4867, 0.6689, 0.1412], ["Mo", 0.6521, 0.168, 0.069], ["Te", 0.3188, 0.8346, 0.9985], ["Te", 0.3198, 0.8338, 0.141], ["Mo", 0.8187, 0.5013, 0.0704], ["Te", 0.4843, 0.1675, 0.999], ["Te", 0.4866, 0.1678, 0.1412], ["Mo", 0.9861, 0.8358, 0.0707], ["Te", 0.6524, 0.5007, 0.9991], ["Te", 0.6527, 0.5021, 0.1418], ["Mo", 0.986, 0.3356, 0.0696], ["Te", 0.6522, 0.0008, 0.9979], ["Te", 0.6513, 0.0015, 0.1397], ["O", 0.307, 0.4338, 0.3154], ["Ti", 0.7521, 0.6191, 0.7728], ["O", 0.2451, 0.2153, 0.4524], ["Sc", 0.0903, 0.8401, 0.3551], ["O", 0.6696, 0.9191, 0.3629], ["O", 0.4218, 0.3602, 0.5307], ["O", 0.2425, 0.7665, 0.7753], ["O", 0.5381, 0.4508, 0.365], ["O", 0.006, 0.1254, 0.4928], ["O", 0.5082, 0.9979, 0.7583], ["Sc", 0.1605, 0.4078, 0.6855], ["Sc", 0.0926, 0.8393, 0.592], ["O", 0.466, 0.1632, 0.4556], ["Ti", 0.3073, 0.0647, 0.6624], ["Sc", 0.3877, 0.8881, 0.6123], ["O", 0.2592, 0.3198, 0.6725], ["O", 0.8687, 0.0697, 0.5823], ["Ti", 0.4046, 0.8357, 0.7545], ["Sc", 0.8374, 0.4164, 0.71], ["O", 0.1285, 0.2312, 0.3648], ["O", 0.0601, 0.7213, 0.4175], ["Sc", 0.9431, 0.1579, 0.7265], ["O", 0.5702, 0.639, 0.7078], ["O", 0.9404, 0.4813, 0.4161], ["Ti", 0.6058, 0.5619, 0.4211], ["O", 0.9579, 0.7007, 0.5187], ["Sc", 0.0059, 0.0366, 0.3358], ["O", 0.657, 0.8996, 0.5492], ["Sc", 0.6117, 0.4349, 0.5267], ["O", 0.009, 0.6763, 0.6285], ["Sc", 0.5202, 0.4559, 0.8405], ["O", 0.4142, 0.7375, 0.5857], ["O", 0.6442, 0.2675, 0.7117], ["Sc", 0.8112, 0.0435, 0.5059], ["O", 0.0239, 0.4547, 0.562], ["O", 0.5892, 0.2597, 0.5501], ["Sc", 0.5409, 0.3465, 0.7292], ["Sc", 0.9006, 0.5313, 0.5776], ["O", 0.3683, 0.7916, 0.6838], ["O", 0.0913, 0.663, 0.8681], ["Sc", 0.2923, 0.0763, 0.4179], ["O", 0.3283, 0.5531, 0.7213], ["Ti", 0.9949, 0.9231, 0.7148], ["O", 0.6268, 0.6105, 0.502], ["O", 0.7899, 0.1702, 0.3258], ["O", 0.0131, 0.5685, 0.7298], ["O", 0.0592, 0.071, 0.75], ["Sc", 0.1823, 0.7875, 0.4822], ["Sc", 0.1103, 0.5923, 0.3817], ["Sc", 0.8773, 0.5868, 0.4505], ["O", 0.8272, 0.7933, 0.7405], ["O", 0.8877, 0.9763, 0.6672], ["O", 0.5274, 0.0232, 0.3569], ["Sc", 0.3996, 0.1175, 0.5295], ["Ti", 0.4537, 0.584, 0.766], ["O", 0.7295, 0.389, 0.3332], ["O", 0.3975, 0.5403, 0.8417], ["O", 0.7873, 0.6701, 0.4168], ["O", 0.0882, 0.9495, 0.2923], ["O", 0.1108, 0.307, 0.7515], ["O", 0.9906, 0.3371, 0.242], ["Sc", 0.0528, 0.6997, 0.7859], ["O", 0.4707, 0.7249, 0.4779], ["Sc", 0.5684, 0.3005, 0.3868], ["O", 0.5024, 0.7617, 0.7746], ["Ti", 0.26, 0.3314, 0.5055], ["Sc", 0.1499, 0.6951, 0.6808], ["O", 0.4768, 0.5497, 0.6132], ["O", 0.382, 0.2071, 0.3635], ["O", 0.6018, 0.6938, 0.3877], ["O", 0.2346, 0.885, 0.6469], ["Sc", 0.7804, 0.8409, 0.4041], ["O", 0.2131, 0.9752, 0.4967], ["O", 0.3578, 0.8587, 0.4531], ["O", 0.7364, 0.9641, 0.2486], ["O", 0.7299, 0.7591, 0.604], ["O", 0.0819, 0.9712, 0.4024], ["O", 0.7352, 0.5321, 0.707], ["O", 0.0104, 0.2433, 0.6512], ["Sc", 0.5117, 0.8956, 0.5014], ["O", 0.8392, 0.8786, 0.4816], ["Sc", 0.381, 0.8608, 0.3774], ["O", 0.066, 0.8318, 0.7361], ["O", 0.8273, 0.2226, 0.5249], ["Ti", 0.0309, 0.2073, 0.4275], ["Sc", 0.6753, 0.1132, 0.7208], ["O", 0.1444, 0.3705, 0.4628], ["Sc", 0.5037, 0.6522, 0.5431], ["O", 0.1572, 0.5982, 0.4729], ["Ti", 0.6765, 0.0726, 0.3821], ["O", 0.5377, 0.3742, 0.6465], ["Sc", 0.6155, 0.236, 0.6301], ["Sc", 0.4387, 0.6041, 0.3423], ["Sc", 0.6887, 0.8389, 0.7398], ["O", 0.0525, 0.4329, 0.3402], ["O", 0.4576, 0.0661, 0.6508], ["O", 0.8792, 0.6427, 0.8126], ["O", 0.3127, 0.514, 0.5299], ["O", 0.2129, 0.7673, 0.5596], ["Sc", 0.4408, 0.6751, 0.6598], ["O", 0.6467, 0.4304, 0.449], ["Sc", 0.0357, 0.0912, 0.6096], ["O", 0.659, 0.0348, 0.4593], ["O", 0.4587, 0.9963, 0.547], ["Sc", 0.8135, 0.7426, 0.5367], ["O", 0.8566, 0.2686, 0.729], ["O", 0.4786, 0.3349, 0.8979], ["Sc", 0.2365, 0.2463, 0.7447], ["O", 0.9942, 0.9227, 0.5615], ["O", 0.1879, 0.2549, 0.566], ["Sc", 0.3717, 0.3425, 0.6115], ["O", 0.6171, 0.8583, 0.6667], ["O", 0.9163, 0.257, 0.4256], ["O", 0.9074, 0.0437, 0.3995], ["Sc", 0.984, 0.4041, 0.4847], ["O", 0.7427, 0.5571, 0.5795], ["O", 0.5388, 0.7141, 0.2841], ["O", 0.3136, 0.6619, 0.3745], ["O", 0.4128, 0.3988, 0.771], ["O", 0.639, 0.4327, 0.7961], ["Sc", 0.8542, 0.1468, 0.2574], ["Sc", 0.8749, 0.2474, 0.6048], ["Sc", 0.2096, 0.5949, 0.5648], ["Sc", 0.3287, 0.3326, 0.3778], ["O", 0.6289, 0.6381, 0.808], ["Sc", 0.8606, 0.3417, 0.3626], ["O", 0.7661, 0.0226, 0.751], ["Sc", 0.3115, 0.5789, 0.4533], ["Sc", 0.1208, 0.339, 0.3024], ["O", 0.7062, 0.1329, 0.6392], ["O", 0.3509, 0.1724, 0.7193], ["O", 0.3986, 0.4879, 0.4258], ["O", 0.0065, 0.15, 0.2778], ["Ti", 0.7407, 0.9129, 0.6166], ["O", 0.2691, 0.9293, 0.368], ["Sc", 0.6496, 0.5758, 0.6457], ["O", 0.6964, 0.238, 0.4079], ["O", 0.8266, 0.4361, 0.5054], ["O", 0.3277, 0.1509, 0.6007], ["O", 0.1105, 0.9955, 0.6536], ["O", 0.0936, 0.688, 0.3169], ["Ti", 0.6884, 0.8508, 0.3], ["O", 0.1909, 0.5692, 0.6438], ["Sc", 0.0416, 0.9841, 0.4833], ["Sc", 0.687, 0.2338, 0.4883], ["O", 0.8192, 0.3828, 0.6303], ["O", 0.8368, 0.8582, 0.3258], ["H", 0.101, 0.672, 0.2802], ["H", 0.7346, 0.4576, 0.3129], ["H", 0.162, 0.9976, 0.2709], ["H", 0.9811, 0.4101, 0.2421], ["H", 0.4257, 0.6164, 0.8619], ["H", 0.1727, 0.683, 0.8814], ["H", 0.0358, 0.6458, 0.8981], ["H", 0.5167, 0.283, 0.8984]]}, "structure_after_r2scan": {"lattice_angstrom": [[12.271, 0.0, 0.0], [-6.135, 10.627, 0.0], [0.0, 0.0, 25.199]], "sites_fractional": [["Mo", 0.1033, 0.6638, 0.067], ["Te", 0.763, 0.3283, 0.9952], ["Te", 0.7642, 0.3284, 0.1405], ["Mo", 0.2591, 0.9902, 0.0684], ["Te", 0.9296, 0.662, 0.9988], ["Te", 0.9309, 0.6622, 0.1368], ["Mo", 0.1036, 0.1627, 0.0682], ["Te", 0.7638, 0.8279, 0.995], ["Te", 0.764, 0.8282, 0.141], ["Mo", 0.2602, 0.4904, 0.0675], ["Te", 0.9302, 0.1613, 0.999], ["Te", 0.9275, 0.1603, 0.135], ["Mo", 0.4304, 0.833, 0.0678], ["Te", 0.0983, 0.4957, 0.9951], ["Te", 0.099, 0.4984, 0.1387], ["Mo", 0.43, 0.3339, 0.0681], ["Te", 0.0981, 0.9962, 0.9958], ["Te", 0.0973, 0.9955, 0.1405], ["Mo", 0.6034, 0.6625, 0.0682], ["Te", 0.2646, 0.3283, 0.9949], ["Te", 0.2639, 0.3296, 0.1409], ["Mo", 0.7561, 0.9868, 0.0676], ["Te", 0.4319, 0.6622, 0.9984], ["Te", 0.4312, 0.662, 0.1376], ["Mo", 0.6026, 0.1617, 0.0681], ["Te", 0.2659, 0.8306, 0.9956], ["Te", 0.264, 0.8281, 0.1404], ["Mo", 0.7579, 0.4894, 0.0679], ["Te", 0.4306, 0.1618, 0.9995], ["Te", 0.4311, 0.1624, 0.1376], ["Mo", 0.9304, 0.8345, 0.0679], ["Te", 0.5966, 0.4954, 0.9957], ["Te", 0.5972, 0.4955, 0.1406], ["Mo", 0.9303, 0.3352, 0.0675], ["Te", 0.5965, 0.9948, 0.9953], ["Te", 0.5959, 0.9941, 0.1403], ["O", 0.317, 0.4291, 0.3156], ["Ti", 0.7626, 0.6206, 0.7752], ["O", 0.2641, 0.215, 0.4528], ["Sc", 0.1102, 0.8408, 0.3552], ["O", 0.64, 0.9112, 0.3641], ["O", 0.4378, 0.3677, 0.5315], ["O", 0.2515, 0.7681, 0.7711], ["O", 0.5504, 0.4471, 0.3639], ["O", 0.0238, 0.1252, 0.4923], ["O", 0.5208, 0.9984, 0.76], ["Sc", 0.177, 0.4124, 0.6863], ["Sc", 0.1108, 0.8332, 0.5855], ["O", 0.4815, 0.1648, 0.4562], ["Ti", 0.321, 0.0677, 0.663], ["Sc", 0.4053, 0.8928, 0.6134], ["O", 0.2735, 0.3223, 0.6726], ["O", 0.8876, 0.0722, 0.5839], ["Ti", 0.4176, 0.837, 0.7549], ["Sc", 0.851, 0.4197, 0.7109], ["O", 0.1385, 0.2262, 0.3649], ["O", 0.0763, 0.7246, 0.4184], ["Sc", 0.9581, 0.1639, 0.7289], ["O", 0.5876, 0.6422, 0.7093], ["O", 0.9595, 0.4869, 0.4158], ["Ti", 0.6176, 0.5568, 0.4194], ["O", 0.9706, 0.7027, 0.5199], ["Sc", 0.0123, 0.034, 0.3369], ["O", 0.6797, 0.8995, 0.5499], ["Sc", 0.6267, 0.437, 0.5263], ["O", 0.0277, 0.6769, 0.6266], ["Sc", 0.5245, 0.4502, 0.8417], ["O", 0.4345, 0.7426, 0.585], ["O", 0.6589, 0.2701, 0.7131], ["Sc", 0.8307, 0.0462, 0.5072], ["O", 0.0405, 0.4596, 0.5613], ["O", 0.6044, 0.2627, 0.5511], ["Sc", 0.5542, 0.3477, 0.7308], ["Sc", 0.914, 0.5307, 0.5777], ["O", 0.3851, 0.7952, 0.6839], ["O", 0.0995, 0.6978, 0.8714], ["Sc", 0.3101, 0.0742, 0.4173], ["O", 0.3457, 0.5572, 0.7203], ["Ti", 0.0099, 0.9307, 0.717], ["O", 0.6459, 0.6138, 0.5022], ["O", 0.806, 0.1707, 0.3296], ["O", 0.0249, 0.5721, 0.7299], ["O", 0.0699, 0.0738, 0.7554], ["Sc", 0.2123, 0.7937, 0.4779], ["Sc", 0.1304, 0.5963, 0.3809], ["Sc", 0.8961, 0.5922, 0.4503], ["O", 0.8404, 0.7969, 0.7445], ["O", 0.9053, 0.978, 0.6693], ["O", 0.5441, 0.0557, 0.3637], ["Sc", 0.4156, 0.1173, 0.5297], ["Ti", 0.4678, 0.5852, 0.7667], ["O", 0.7401, 0.3824, 0.3321], ["O", 0.4079, 0.5399, 0.8419], ["O", 0.801, 0.6693, 0.4144], ["O", 0.0938, 0.945, 0.2952], ["O", 0.1285, 0.3123, 0.7523], ["O", 0.994, 0.3348, 0.2452], ["Sc", 0.0641, 0.7045, 0.7856], ["O", 0.4897, 0.7237, 0.4784], ["Sc", 0.5817, 0.2934, 0.3871], ["O", 0.5161, 0.7637, 0.7747], ["Ti", 0.2734, 0.3294, 0.5053], ["Sc", 0.1651, 0.7004, 0.6819], ["O", 0.4929, 0.5519, 0.6147], ["O", 0.3952, 0.204, 0.3632], ["O", 0.6135, 0.692, 0.3864], ["O", 0.2477, 0.8888, 0.6436], ["Sc", 0.7883, 0.8339, 0.4052], ["O", 0.2311, 0.9735, 0.4962], ["O", 0.3883, 0.8634, 0.4525], ["O", 0.7245, 0.9699, 0.2501], ["O", 0.7515, 0.7616, 0.6076], ["O", 0.0969, 0.9713, 0.4017], ["O", 0.7483, 0.5329, 0.7094], ["O", 0.0262, 0.2459, 0.653], ["Sc", 0.5318, 0.8942, 0.5048], ["O", 0.8583, 0.8776, 0.4817], ["Sc", 0.4206, 0.8718, 0.3773], ["O", 0.078, 0.8327, 0.7339], ["O", 0.8479, 0.2261, 0.5266], ["Ti", 0.0426, 0.2061, 0.4273], ["Sc", 0.6882, 0.1157, 0.7217], ["O", 0.1606, 0.3693, 0.4624], ["Sc", 0.5146, 0.6445, 0.543], ["O", 0.1763, 0.6007, 0.4708], ["Ti", 0.6907, 0.0824, 0.3855], ["O", 0.5531, 0.3764, 0.6478], ["Sc", 0.6284, 0.2379, 0.6312], ["Sc", 0.4501, 0.6007, 0.3411], ["Sc", 0.703, 0.842, 0.7415], ["O", 0.0715, 0.4336, 0.3422], ["O", 0.4732, 0.0668, 0.6529], ["O", 0.8908, 0.6436, 0.814], ["O", 0.3259, 0.5146, 0.5299], ["O", 0.2328, 0.7696, 0.5561], ["Sc", 0.46, 0.6798, 0.6602], ["O", 0.6561, 0.4287, 0.4485], ["Sc", 0.0564, 0.097, 0.6114], ["O", 0.678, 0.0395, 0.4623], ["O", 0.4781, 0.9995, 0.5479], ["Sc", 0.8269, 0.743, 0.5387], ["O", 0.8717, 0.2722, 0.7297], ["O", 0.4436, 0.3067, 0.8903], ["Sc", 0.2497, 0.2459, 0.7447], ["O", 0.0184, 0.9295, 0.5632], ["O", 0.2036, 0.2538, 0.5667], ["Sc", 0.3879, 0.345, 0.6123], ["O", 0.634, 0.8607, 0.6672], ["O", 0.9327, 0.261, 0.4266], ["O", 0.911, 0.0414, 0.4007], ["Sc", 0.0024, 0.4076, 0.4842], ["O", 0.7562, 0.5569, 0.5805], ["O", 0.5437, 0.7135, 0.2829], ["O", 0.3335, 0.6658, 0.3744], ["O", 0.4255, 0.4016, 0.7703], ["O", 0.6479, 0.4322, 0.7987], ["Sc", 0.8621, 0.1457, 0.2586], ["Sc", 0.8902, 0.249, 0.6067], ["Sc", 0.2257, 0.5975, 0.5651], ["Sc", 0.3415, 0.3291, 0.3775], ["O", 0.6384, 0.6371, 0.8102], ["Sc", 0.8787, 0.3469, 0.363], ["O", 0.7797, 0.0263, 0.7515], ["Sc", 0.3298, 0.5812, 0.4524], ["Sc", 0.1308, 0.3343, 0.3026], ["O", 0.7204, 0.1347, 0.6403], ["O", 0.3693, 0.1768, 0.7202], ["O", 0.4141, 0.4865, 0.425], ["O", 0.0136, 0.1448, 0.2774], ["Ti", 0.7602, 0.915, 0.6181], ["O", 0.2879, 0.9197, 0.3711], ["Sc", 0.6659, 0.577, 0.6473], ["O", 0.7212, 0.2494, 0.412], ["O", 0.8421, 0.4386, 0.5048], ["O", 0.3479, 0.1544, 0.6011], ["O", 0.1356, 0.0192, 0.6609], ["O", 0.0987, 0.6829, 0.3164], ["Ti", 0.6825, 0.8573, 0.3018], ["O", 0.2064, 0.5741, 0.6442], ["Sc", 0.0582, 0.9827, 0.4838], ["Sc", 0.7058, 0.2361, 0.4915], ["O", 0.8331, 0.3839, 0.6311], ["O", 0.8328, 0.8691, 0.3259], ["H", 0.1109, 0.6675, 0.2801], ["H", 0.7401, 0.4493, 0.3122], ["H", 0.1028, 0.9519, 0.2573], ["H", 0.987, 0.4093, 0.2443], ["H", 0.4375, 0.6154, 0.8628], ["H", 0.1749, 0.7284, 0.8925], ["H", 0.0303, 0.6779, 0.8954], ["H", 0.4523, 0.2332, 0.8893]]}, "definitions": "The barrier for holes is the channel's valence edge less the insulator's, and that for electrons is the insulator's conduction edge less the channel's. By our own rule, the glass's valence edge passes over one filled level for every 20 anions, which in oxides usually puts it 0.2 to 0.7 eV under the highest, and with nitrogen can put it further. Its conduction edge passes over up to as many empty levels that are spread over fewer than ten atoms.", "run_times": ["r²SCAN and HSE06 on the channel in our DFT code, 2 runs (3 to 12 atoms): 17 to 235 s each on 16 vCPUs (AMD EPYC, Intel Xeon).", "melt, quench and vibrations of the glass with PET-MAD, 6 runs (104 atoms): 1,713 to 5,032 s each on 4 vCPUs (AMD EPYC).", "r²SCAN relaxation of the glass in our DFT code, 6 runs (104 atoms): 136 to 363 s each on 16 vCPUs (AMD EPYC).", "levels of the glass in our DFT code, once with HSE06 and twice with dielectric-dependent PBE0, 6 runs (104 atoms): 237 to 515 s each on 16 vCPUs (AMD EPYC, Intel Xeon).", "melt and quench of the film with PET-MAD, 16 runs (155 atoms): 1,728 to 3,609 s each on 4 vCPUs (AMD EPYC).", "relaxation of the sheet on the film with PET-MAD and D3, 16 runs (191 atoms): 370 to 751 s each on 4 vCPUs (AMD EPYC, Intel Xeon).", "r²SCAN+rVV10 relaxation of the stack in our DFT code, 16 runs (191 atoms): 115 to 387 s each on 16 vCPUs (AMD EPYC, Intel Xeon)."]}